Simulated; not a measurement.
{"formula": "Sc3Ni8Ge", "space_group": "R3m", "property": "plasma frequency and Fermi velocity", "method": {"name": "r²SCAN", "program": "The DFT code and BoltzTraP2 26.3.1", "known_error": "In our tests on 28 metals, its plasma frequencies missed the measured ones by 13% in the median and were mostly too high, most of all in the magnets Fe and FeSn, at 1.7 and 2.6 times the measured."}, "notes": ["BoltzTraP2 interpolated the bands from 396 irreducible k-points. The sums over the Fermi surface are at 300 K, without spin–orbit coupling. The plasma frequency is Drude's, unscreened. All electrons are taken to have one mean free path λ, which isn't calculated. Correlations that make electrons heavier are left out."], "values": {"plasma_frequency_eV": 2.47, "rms_fermi_velocity_1e5_m_per_s": 2.02, "resistivity_times_mean_free_path_1e-16_ohm_m2": 17.2, "lowest_plasma_frequency_eV": 2.12, "highest_plasma_frequency_eV": 2.62, "resistivity_times_mean_free_path_along_best_axis_1e-16_ohm_m2": 15.2, "resistivity_times_mean_free_path_along_worst_axis_1e-16_ohm_m2": 23.4}, "structure": {"cell": {"a": 4.814, "c": 23.431}, "sites": [["Sc", "3a", 0, 0, 0], ["Sc", "3a", 0, 0, 0.1288], ["Sc", "3a", 0, 0, 0.5141], ["Ni", "3a", 0, 0, 0.3161], ["Ni", "3a", 0, 0, 0.8166], ["Ni", "9b", 0.1659, 0.8341, 0.4005], ["Ni", "9b", 0.1674, 0.8326, 0.9], ["Ge", "3a", 0, 0, 0.6417]], "relaxed_in": "r²SCAN", "starting_structure": "a calculated one from the Alexandria database"}, "ground_state": {"method": "r²SCAN", "program": "dft", "energy_above_hull_meV_per_atom": 69, "magnetic_order": "none"}, "notes_on_the_results": {"notes": ["The plasma frequency is 2.62 eV in the ab plane and 2.12 along c, with a root mean square of 2.47. On their own k-mesh, these sums have 0.75 states per eV and atom at the Fermi level.", "The resistivity times λ is 15.2 × 10⁻¹⁶ Ω m² in the ab plane and 23.4 along c, with a harmonic mean of 17.2."]}, "run_times": {"this_property": ["r²SCAN single point with band energies (12 atoms, 256 k-points, bands at 58 k-points): 40 s on 4 vCPUs (Intel Xeon).", "r²SCAN single point with band energies, 4 runs (12 atoms, 256 k-points): from 11 s (bands at 144 k-points) to 21 s (bands at 320 k-points) on 16 vCPUs (AMD EPYC), summing to 70 s.", "BoltzTraP2, band interpolation and Boltzmann transport, 3 runs (12 atoms, 8 bands): from 3 s (58 irreducible k-points) to 5 s (396 irreducible k-points) on 4 vCPUs (Intel Xeon), summing to 12 s.", "Together these used 22 vCPU-minutes."]}}